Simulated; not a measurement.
{"formula": "AuGe12Si16P3", "space_group": "P1", "property": "orbital make-up of the electronic states", "method": {"name": "r²SCAN, with Löwdin's projections of the states", "program": "our DFT code", "known_error": "In our tests on 61 crystals, our DFT code and VASP agreed within 0.05 eV on a centre and 1 point on a share nine times in ten, but another choice of orbitals often changes a share by 10 to 60% of itself, and typically moves a centre by 0.1 eV, or by 0.3 for an early metal's d and 0.7 for a metal's p."}, "notes": ["Our DFT code projects the states on free atoms' orbitals, made orthogonal by Löwdin's method, and our own script averages over energy, so counts and shares are approximate.", "A shell's centre is the mean energy of the middle 80% of its filled states, over all its element's atoms, and its marks are the means around their 10% and 90% points. Its count includes its share of the bonds, so a formally empty shell has one too.", "The shares of the highest filled and the lowest empty state are means over any states that are degenerate with them. Those within 0.3 eV can differ, since a flatter band nearby can outweigh that state.", "The rest of the states lies in shells that aren't named, such as most elements' outer s, or in no orbital, as between the atoms. Most metals' empty p shells aren't projected on, so their neighbours' counts and shares take in part of that weight.", "These states are calculated without spin–orbit coupling, which would split Au 5d.", "The remaining notes are on the crystal's structure and ground state.", "In an intermetallic compound, boride, carbide or silicide of a transition metal, the gap in r²SCAN can be too wide as well as too narrow."], "caution": "The crystal's structure or ground state is in some doubt; see the notes after the results.", "structure": {"cell": {"a": 6.746, "b": 10.312, "c": 10.318, "alpha": 81.79, "beta": 83.81, "gamma": 71.05}, "sites": [["Au", "1a", 0.0025, 0.0001, -0.0016], ["Ge", "1a", 0.3565, 0.8027, 0.343], ["Ge", "1a", 0.359, 0.6727, 0.7195], ["Ge", "1a", 0.3691, 0.29, 0.8486], ["Ge", "1a", 0.4895, 0.1846, 0.4176], ["Ge", "1a", 0.4971, 0.5624, 0.2954], ["Ge", "1a", 0.5029, 0.0498, 0.7939], ["Ge", "1a", 0.8637, 0.3545, 0.6553], ["Ge", "1a", 0.8649, 0.6155, 0.9112], ["Ge", "1a", 0.8811, 0.9842, 0.7858], ["Ge", "1a", 0.9808, 0.3756, 0.8658], ["Ge", "1a", 0.9876, 0.1196, 0.5964], ["Ge", "1a", 0.9906, 0.5025, 0.4829], ["Si", "1a", 0.361, 0.5525, 0.0918], ["Si", "1a", 0.3615, 0.0432, 0.5917], ["Si", "1a", 0.365, 0.1708, 0.2078], ["Si", "1a", 0.3664, 0.4212, 0.468], ["Si", "1a", 0.4885, 0.4334, 0.6723], ["Si", "1a", 0.4943, 0.8134, 0.5468], ["Si", "1a", 0.5002, 0.3178, 0.0473], ["Si", "1a", 0.5056, 0.9322, 0.1678], ["Si", "1a", 0.8647, 0.7353, 0.5346], ["Si", "1a", 0.8667, 0.1077, 0.3917], ["Si", "1a", 0.8702, 0.8585, 0.1607], ["Si", "1a", 0.8753, 0.479, 0.2786], ["Si", "1a", 0.9797, 0.8725, 0.3621], ["Si", "1a", 0.9799, 0.7556, 0.7336], ["Si", "1a", 0.9869, 0.6295, 0.1172], ["Si", "1a", 0.9895, 0.2511, 0.2258], ["P", "1a", 0.374, 0.9175, 0.9732], ["P", "1a", 0.4883, 0.6941, 0.9272], ["P", "1a", 0.8609, 0.2372, 0.0348]], "relaxed_in": "r²SCAN", "starting_structure": "a calculated one from the Open Quantum Materials Database"}, "values": {"filled_shells": {"Au 5d": {"electrons_per_atom": 9.5, "centre_eV": -4.99, "lower_mark_eV": -6.5, "upper_mark_eV": -2.5}, "Ge 4s": {"electrons_per_atom": 1.3, "centre_eV": -9.69, "lower_mark_eV": -12.4, "upper_mark_eV": -5.1}, "Ge 4p": {"electrons_per_atom": 2.7, "centre_eV": -4.18, "lower_mark_eV": -9.4, "upper_mark_eV": -1.6}, "Si 3p": {"electrons_per_atom": 2.7, "centre_eV": -4.34, "lower_mark_eV": -9.5, "upper_mark_eV": -1.8}, "P 3p": {"electrons_per_atom": 3.5, "centre_eV": -5.07, "lower_mark_eV": -9.3, "upper_mark_eV": -1.7}}, "shares_within_0.3_eV_of_the_valence_band_top_percent": {"Si 3p": 39, "Ge 4p": 32, "Au 5d": 7, "Ge 4s": 5, "P 3p": 4, "the rest": 12}, "shares_within_0.3_eV_of_the_conduction_band_bottom_percent": {"Si 3p": 29, "Ge 4p": 21, "Ge 4s": 12, "P 3p": 9, "Au 5d": 1, "the rest": 27}, "shares_of_the_highest_filled_state_percent": {"Si 3p": 33, "Ge 4p": 32, "P 3p": 16, "Au 5d": 7, "Ge 4s": 2, "the rest": 10}, "shares_of_the_lowest_empty_state_percent": {"Si 3p": 23, "Ge 4p": 20, "Ge 4s": 11, "P 3p": 8, "Au 5d": 1, "the rest": 36}}, "ground_state": {"method": "r²SCAN", "program": "our DFT code", "energy_above_hull_meV_per_atom": 72, "magnetic_order": "none"}, "notes_on_the_results": {"notes": ["Energies are from the valence-band top, and states are counted down to −12 eV, or −17 for Ge 4s, Ge 4p, Si 3p and P 3p. A shell may have gaps between its marks, so its centre is a mean and needn't be a level. Weight in a distant band can pull a mark far out, and the centre too.", "The remaining notes are on the crystal's structure and ground state.", "The ground state's band edges weren't searched for again with spin–orbit coupling, so its gap with that may be too wide."]}, "run_times": {"this_property": ["Our DFT code, r²SCAN single point with density of states (32 atoms, 45 k-points, 324-point k-mesh for the density of states): 6.0 min on 16 vCPUs (AMD EPYC)."]}}